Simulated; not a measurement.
{"formula": "Na3WO4Cl", "space_group": "P4/nmm", "property": "the band gap in LAK, TASK, mTASK or HLE17, semilocal stand-ins for a hybrid", "method": {"name": "a meta-GGA made for gaps, starting from the crystal as relaxed in r²SCAN", "program": "VASP 6.6.1", "settings": {"functional": "mTASK"}, "run_in": "mTASK", "in_general": "Each meta-GGA is self-consistent on the ground state's structure and magnetic order, without spin–orbit coupling. Against measured gaps, our mean signed errors for s–p semiconductors and for insulators over 4.5 eV were: TASK +0.1 and −0.5 eV, mTASK +0.4 and +0.5, LAK −0.2 and −2.4, HLE17 −0.3 and −1.7, and r²SCAN −0.6 and −2.5. All were low for oxides with empty d shells, and TASK averaged −0.7 in oxides and fluorides. VASP gives the levels, and our own scripts find the band edges. Any check in GPAW calls Libxc through a wrapper of our own for LAK and HLE17, and makes some of its PAW files afresh."}, "structure": {"origin_choice": 2, "cell": {"a": 7.466, "c": 5.31}, "sites": [["Na", "2c", 0.25, 0.25, 0.3536], ["Na", "4d", 0, 0, 0], ["W", "2b", 0.75, 0.25, 0.5], ["O", "8i", 0.25, 0.5593, 0.298], ["Cl", "2c", 0.25, 0.25, 0.8386]], "relaxed_in": "r²SCAN", "starting_structure": "a measured one from the Crystallography Open Database"}, "values": {"band_gap_in_mTASK_in_eV": 6.46, "excess_of_the_least_direct_gap_over_the_band_gap_in_mTASK_in_eV": 0.05}, "notes_on_the_results": {"notes": ["Band gap in mTASK, by VASP, on the structure that r²SCAN gave: 6.46 eV, indirect, from Z to Γ. The least direct gap is 6.52 eV, at Γ.", "Band gap in r²SCAN itself, by our DFT code in the ground state: 5.29 eV, indirect, from Z to Γ."]}, "run_times": {"this_calculation": ["VASP, mTASK ground state and band-edge search (18 atoms, 45 k-points): 2.9 min on 16 vCPUs (AMD EPYC)."]}}